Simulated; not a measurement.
{"defect": "a vacancy of O", "place": "4.1 Å into the amorphous SiO₂ from interface 1, relaxed Si₀.₅Ge₀.₅(001) under SiO₂", "stack": "SiO₂ on relaxed Si₀.₅Ge₀.₅(001)", "series": ["the O vacancy in a stack of SiO₂ on relaxed Si₀.₅Ge₀.₅(001), by its depth at interface 1, relaxed Si₀.₅Ge₀.₅(001) under SiO₂"], "model": "The clean cell has 212 atoms and is 11.1 × 11.1 Å in the plane. It repeats 18 Å of Si₀.₅Ge₀.₅ and 12 Å of amorphous SiO₂, with no vacuum. In the plane the Si₀.₅Ge₀.₅ has r²SCAN's lattice constant (a = 5.550 Å). The alloy is ordered, but its atoms that bond to the film's anions are all Si, and those that bear H are Ge. Its band edges are those of a 16-atom cell, which in r²SCAN lay within 0.06 eV (about 10% of the gap) of the mean of six random 64-atom ones. The film is one small, fully bonded network of about 2.2 g/cm³, which stands in for the glass. The channel's atoms with one, two and three bonds to O number 5, 2 and 1 at interface 1, and 4, 3 and 2 at interface 2. The cell is one of 48 networks that were annealed by switching bonds under a model of springs, with four H atoms on chosen sorts of site. The learned potential PET-MAD relaxed the lowest, and r²SCAN chose among eight for a low energy, a clean gap, a small field in the channel and a usual density. The cell was aged until 47 anneals and pushes with PET-MAD proposed nothing that r²SCAN put 0.01 eV lower. r²SCAN then relaxed its atoms and its period. A real interface has many local structures, and this is only one.", "method": "Plane-wave PAW DFT in our DFT code, with waves that fade out about a cutoff of 510 eV and end at 561, the one k-point (¼, ¼, ¼) and 0.01 eV of Gaussian smearing. The meta-GGA r²SCAN and the screened hybrid HSE06 each relaxed all the atoms, at a fixed lattice. The learned potential PET-MAD, which knows no charge, relaxed 48 starts near this site and proposed 12 forms. Rough neutral single points, and then the relaxed states' orbitals, suggested which charges could be stable with the Fermi level between about -1.6 and 2.5 eV on HSE06's scale below. No charge past ±4 was tried, nor past ±2 in a cell that differs from the clean one only by an O atom or an added H. r²SCAN relaxed the likeliest forms, and some that were built by rule, with the charge +2, +1 or 0. In each charge that it held, it also relaxed any new form among the lowest two that another learned potential found from those forms and 32 or more distortions. That search had two rounds, whose starts and forms are counted together, repeats included. The second had more and other distortions, and handed up to twice as many forms to r²SCAN. In the end each charge's Gaussian was moved across the layers from the defect's centre, by its fitted dipole over that charge and by 4 Å at most. The dipole was fitted again there, and that correction is the one used unless it gave a lower energy. The forms were then ranked again. HSE06 relaxed the lowest of them and further starts, with the charge +2, +1 or 0. Each charge's lowest state was then solved again, in every functional, with a free spin and a search for lower electronic states. A charge counts only if it stays at the defect. Its periodic images are removed by this study's own solution of Komsa and Pasquarello's model, with a Gaussian charge and a fitted dipole between layers of calculated permittivity, lined up at the far atoms. As a check, HSE06 relaxed each state again in a cell of twice the area, without that search. A layer's band edges are calculated apart, in the same functional on a k-mesh, and lined up by the potential at its inner atoms. They are the bulk material's, and lack a thin layer's confinement, though a monolayer's are those of the lone sheet. A crystal's have r²SCAN's shift from spin–orbit coupling, which nothing else has, and a glass's lie in the tails of its bands. No energy has vibrations or temperature.", "known_errors": "Against 10 measured levels of dangling bonds at Si and SiC under SiO₂, HSE06 was 0.58 eV off on average (28% of the gap). That failed our check, as it did no better between like cases than predicting no change. On Si its +1/0 levels were on average 0.31 eV too low (28%), and its 0/−1 levels 0.13 eV too high (12%). On SiC those of a C adatom over a second-layer C, which may not be the measured centre, were 2.01 eV too high (62%). Against 46 measured levels of main-group defects in bulk crystals, placed in the middle of such stacks' channels, HSE06 gave a value for 43, and was 0.13 eV off on average (7% of the gap). That missed our marks, but beat predicting no change between like cases. Against 24 measured levels of transition metals placed likewise, HSE06 was 0.18 eV off on average (13% of the gap). That passed our check. Against 9 measured levels in insulators, which are less surely assigned, HSE06 gave a value for 7, and was 0.54 eV off on average (8% of the insulator's calculated gap), mostly too low. That missed our marks, but beat predicting no change between like cases. Against 36 measured valence offsets at insulators, HSE06 was 0.73 eV off on average (36% of their size), mostly too low. That missed our marks, but beat predicting no change between like cases. HSE06's isotropic hyperfine couplings were a median of 22% from 9 measured ones. That missed our marks, but beat predicting no change between like cases. This stack's HSE06 barrier for electrons from Si₀.₅Ge₀.₅ into amorphous SiO₂, as a mean over its interfaces, is 0.82 eV (27%) under one laboratory's measurement. A 4×4 k-mesh moved r²SCAN's formation energies of seven defects by up to 0.03 eV (about 1%) in a stack on Si that is 12 Å wide, and a Si vacancy's by 0.18 eV (about 5%) in one of 11 Å. The search for forms had one round unless the method says two, and it can miss a lower one, above all in a glass. After one round, a harder search put some charge over 0.1 eV lower in r²SCAN in 18 of 70 random defects, by 0.55 eV on average (19% of those formation energies) and up to 1.3. After two, a third round did so in 8 of 50 others, by 0.47 eV on average (23% of those formation energies) and up to 1.0. A state with fewer than two unpaired electrons had our DFT code's light search for lower electronic states, and its standard one lowered none of 180 such states. In 139 defects, VASP's r²SCAN levels on the same structures differed by 0.02 eV on average (0.8% of the first layer's HSE06 gap).", "notes": ["A cell of twice the area moves HSE06's energy of charge +2 by +0.15 eV, so the values aren't converged to better than that.", "The defect may have further levels in its own layer's wider gap, since a charge whose orbital lies in the bands of Si₀.₅Ge₀.₅ can't be kept on it here.", "At a level outside the gap of Si₀.₅Ge₀.₅, one of the two charges would in time give its carrier to those bands. It stays at the defect here, since this thin cell's gap is wider or its own atoms hold it."], "conventions": "Edges, levels and orbitals count from each functional's own valence edge of Si₀.₅Ge₀.₅, where that layer comes nearest to the defect. A formation energy has the Fermi level there, and exchanges atoms with O₂ molecules. Atoms keep their numbers in the clean stack. The near atoms' places count from the defect's centre, with z across the layers. Each is at its periodic image nearest that, so a bond may cross the cell's edge. An IAO charge is an atom's charge in our DFT code's intrinsic atomic orbitals. A distortion includes any shift of whole layers against each other, which so small a cell can exaggerate.", "the_site_in_the_clean_stack_in_HSE06": {"atoms": [{"atom": "O171", "bonds_angstrom": ["Si 1.604", "Si 1.610"], "bond_angles_degrees": [158.5], "iao_charge": -0.93}], "distances_between_its_neighbours_angstrom": [3.16]}, "band_edges_eV": {"HSE06": {"Si₀.₅Ge₀.₅": {"valence": 0.0, "conduction": 0.93}, "amorphous SiO₂": {"valence": -4.26, "conduction": 3.21}}, "HISS": {"Si₀.₅Ge₀.₅": {"valence": 0.0, "conduction": 1.18}, "amorphous SiO₂": {"valence": -4.81, "conduction": 3.73}}, "TASK": {"Si₀.₅Ge₀.₅": {"valence": 0.0, "conduction": 0.9}, "amorphous SiO₂": {"valence": -4.02, "conduction": 4.48}}, "r²SCAN": {"Si₀.₅Ge₀.₅": {"valence": 0.0, "conduction": 0.6}, "amorphous SiO₂": {"valence": -3.64, "conduction": 2.73}}, "G₀W₀ from HSE06, in the bulk crystal, on HSE06's scale, with no like correction to the defect's levels": {"known_error": "G₀W₀'s edges aren't shown to be better than the hybrids'. It has no vertex terms or vibrations, its gap of Si is 1.41 eV, or 26% over the 1.12 measured at room temperature, and a start from r²SCAN made seven crystals' gaps 6 to 15% narrower.", "Si₀.₅Ge₀.₅": {"valence": -0.55, "conduction": 0.62}}}, "lowest held charges as the Fermi level rises through the gap of Si₀.₅Ge₀.₅": {"HSE06": ["0"], "HISS": ["0"], "TASK": ["0"], "r²SCAN": ["0"]}, "charge_transition_levels": [{"charges": "+2/+1", "eV": {"HSE06": -0.62, "HISS": -0.46, "TASK": -1.06, "r²SCAN": -0.93}, "against Si₀.₅Ge₀.₅": {"under the valence edge": ["HSE06", "HISS", "TASK", "r²SCAN"]}, "in_HSE06": {"both_charges_can_be_the_lowest": false, "from the edges of Si₀.₅Ge₀.₅, eV": {"over_valence": -0.62, "under_conduction": 1.55}, "from the edges of amorphous SiO₂, eV": {"over_valence": 3.64, "under_conduction": 3.83}, "eV in a cell of twice the area": -0.77}}, {"charges": "+2/0", "eV": {"HSE06": -1.73, "HISS": -1.57, "TASK": -2.17, "r²SCAN": -1.95}, "against Si₀.₅Ge₀.₅": {"under the valence edge": ["HSE06", "HISS", "TASK", "r²SCAN"]}, "in_HSE06": {"both_charges_can_be_the_lowest": true, "mass_weighted_distortion_angstrom_root_u": 15.5, "note": "The two charges differ in their bonds, so the distortion and any relaxation energy include that rebonding, which may have a barrier.", "from the edges of Si₀.₅Ge₀.₅, eV": {"over_valence": -1.73, "under_conduction": 2.66}, "from the edges of amorphous SiO₂, eV": {"over_valence": 2.53, "under_conduction": 4.94}, "eV in a cell of twice the area": -1.8}}, {"charges": "+1/0", "eV": {"HSE06": -2.85, "HISS": -2.67, "TASK": -3.27, "r²SCAN": -2.97}, "against Si₀.₅Ge₀.₅": {"under the valence edge": ["HSE06", "HISS", "TASK", "r²SCAN"]}, "in_HSE06": {"both_charges_can_be_the_lowest": false, "mass_weighted_distortion_angstrom_root_u": 11.6, "note": "The two charges differ in their bonds, so the distortion and any relaxation energy include that rebonding, which may have a barrier.", "from the edges of Si₀.₅Ge₀.₅, eV": {"over_valence": -2.85, "under_conduction": 3.77}, "from the edges of amorphous SiO₂, eV": {"over_valence": 1.42, "under_conduction": 6.06}, "eV in a cell of twice the area": -2.82}}], "U = E(q+1) + E(q−1) − 2E(q), in eV, by q": {"+1": {"HSE06": -2.23, "HISS": -2.21, "TASK": -2.21, "r²SCAN": -2.05}}, "charge_states": [{"charge": "+2", "formation_energy_eV": {"HSE06": 8.87, "HISS": 9.04, "r²SCAN": 9.48}, "in_HSE06": {"net_spin_moment_mu_B": 0, "atoms": [{"atom": "Si119", "bonds_angstrom": {"O179": 1.578, "O193": 1.583, "O150": 1.627, "O143": 1.774}, "bond_angles_degrees": [86.6, 108.1, 109.3, 114.1, 115.9, 121.8], "iao_charge": 1.82, "iao_charge_in_the_clean_stack": 1.84}, {"atom": "Si140", "bonds_angstrom": {"O206": 1.55, "O167": 1.55, "O192": 1.553}, "bond_angles_degrees": [113.2, 122.8, 123.7], "iao_charge": 1.93, "iao_charge_in_the_clean_stack": 1.85}], "distances_across_the_defect_angstrom": {"Si119–Si140": 4.92}, "new_bonds_angstrom": {"Si119–O143": 1.77}, "largest_move_of_a_host_atom_angstrom": {"within 5 Å": 1.23, "beyond": 0.2}, "localised_orbitals": [{"eV": 1.06, "spin": "both", "filling": 0.0, "share_on_the_near_atoms": 0.79, "largest_shares": {"Si140": 0.4, "O192": 0.11, "O167": 0.1, "O206": 0.1}}], "included_correction_for_periodic_images_eV": 0.39, "near_atoms_angstrom": {"Si140": [-0.41, -0.51, 2.11], "O206": [-0.25, 1.01, 2.34], "O192": [0.78, -1.49, 1.96], "O150": [1.47, 1.32, -1.9], "Si119": [-0.08, 1.53, -2.36], "O167": [-1.79, -1.19, 1.86], "O179": [-0.68, 0.14, -2.81], "O193": [-1.14, 2.25, -1.43], "O159": [0.01, 3.06, 0.79], "O204": [2.79, 0.07, 1.87], "Si142": [2.45, -1.46, 1.92], "Si120": [0.36, 2.57, 2.28], "O197": [-2.63, 2.31, 0.83], "O205": [2.89, -2.15, 0.55], "Si114": [-2.6, 2.53, -0.77], "O176": [1.93, 2.46, 2.45], "Si105": [2.2, 1.95, -3.24], "O143": [0.57, 2.5, -3.7]}}, "change of HSE06's formation energy in a cell of twice the area, eV": 0.15}, {"charge": "+1", "formation_energy_eV": {"HSE06": 8.25, "HISS": 8.57, "r²SCAN": 8.55}, "in_HSE06": {"net_spin_moment_mu_B": 1, "atoms": [{"atom": "Si119", "bonds_angstrom": {"O193": 1.577, "O179": 1.577, "O150": 1.626, "O143": 1.806}, "bond_angles_degrees": [85.6, 109.6, 109.7, 112.0, 113.6, 124.3], "iao_charge": 1.81, "iao_charge_in_the_clean_stack": 1.84}, {"atom": "Si140", "bonds_angstrom": {"O167": 1.606, "O192": 1.612, "O206": 1.634}, "bond_angles_degrees": [104.9, 111.9, 112.0], "iao_charge": 1.4, "iao_charge_in_the_clean_stack": 1.85}], "distances_across_the_defect_angstrom": {"Si119–Si140": 4.09}, "new_bonds_angstrom": {"Si119–O143": 1.81}, "largest_move_of_a_host_atom_angstrom": {"within 5 Å": 1.18, "beyond": 0.61}, "hirshfeld_spins": {"Si140": 0.66}, "hyperfine_couplings_MHz": [{"atom": "Si140", "isotope": "Si-29", "isotropic": -1072.6, "principal_values": [-1183.5, -1017.5, -1016.9]}, {"atom": "O167", "isotope": "O-17", "isotropic": -96.5, "principal_values": [-111.2, -89.7, -88.6]}, {"atom": "O192", "isotope": "O-17", "isotropic": -75.0, "principal_values": [-95.0, -65.5, -64.4]}, {"atom": "O206", "isotope": "O-17", "isotropic": -59.2, "principal_values": [-85.4, -46.7, -45.5]}], "localised_orbitals": [{"eV": -1.69, "spin": "up", "filling": 1.0, "share_on_the_near_atoms": 0.71, "largest_shares": {"Si140": 0.45, "O206": 0.08}}], "included_correction_for_periodic_images_eV": 0.08, "near_atoms_angstrom": {"Si140": [-0.59, -0.3, 1.32], "O192": [0.66, -1.29, 1.52], "O206": [-0.46, 1.04, 2.25], "O150": [1.47, 1.29, -1.88], "Si119": [-0.09, 1.52, -2.31], "O167": [-1.88, -1.17, 1.71], "O179": [-0.71, 0.16, -2.8], "O193": [-1.14, 2.3, -1.43], "Si142": [2.21, -1.55, 1.84], "O159": [0.07, 3.18, 0.8], "Si120": [0.27, 2.49, 2.25], "O204": [2.93, -0.17, 2.17], "O205": [2.89, -2.21, 0.54], "O197": [-2.69, 2.39, 0.8], "Si114": [-2.62, 2.59, -0.79], "O176": [1.85, 2.24, 2.43], "Si105": [2.19, 1.92, -3.23], "O143": [0.58, 2.5, -3.67]}}, "change of HSE06's formation energy in a cell of twice the area, eV": 0.0, "higher_forms_without_the_electronic_search": {"r²SCAN": [{"eV_higher": 0.07, "net_spin_moment_mu_B": 1, "new_bonds_angstrom": {"Si119–O143": 1.8}}]}}, {"charge": "0", "formation_energy_eV": {"HSE06": 5.41, "HISS": 5.9, "r²SCAN": 5.58}, "in_HSE06": {"net_spin_moment_mu_B": 0, "atoms": [{"atom": "Si119", "bonds_angstrom": {"O179": 1.619, "O193": 1.626, "O150": 1.646, "Si140": 2.437}, "bond_angles_degrees": [105.2, 106.0, 107.6, 108.3, 109.4, 119.9], "iao_charge": 1.38, "iao_charge_in_the_clean_stack": 1.84}, {"atom": "Si140", "bonds_angstrom": {"O192": 1.612, "O167": 1.627, "O206": 1.636, "Si119": 2.437}, "bond_angles_degrees": [103.1, 107.2, 107.3, 110.2, 111.4, 117.8], "iao_charge": 1.42, "iao_charge_in_the_clean_stack": 1.85}], "distances_across_the_defect_angstrom": {"Si119–Si140": 2.44}, "new_bonds_angstrom": {"Si119–Si140": 2.44}, "largest_move_of_a_host_atom_angstrom": {"within 5 Å": 0.78, "beyond": 0.61}, "included_correction_for_periodic_images_eV": 0.0, "near_atoms_angstrom": {"Si140": [-0.44, -0.28, 1.03], "Si119": [-0.3, 0.63, -1.23], "O192": [0.81, -1.27, 1.31], "O206": [-0.44, 0.99, 2.06], "O150": [1.15, 1.11, -1.83], "O179": [-0.86, -0.47, -2.28], "O167": [-1.73, -1.2, 1.4], "O193": [-1.31, 1.9, -1.26], "O159": [0.19, 3.12, 0.72], "Si120": [0.27, 2.44, 2.18], "Si142": [2.3, -1.56, 1.8], "Si114": [-2.71, 2.49, -0.72], "O204": [2.97, -0.21, 2.31], "O176": [1.83, 2.18, 2.5], "O205": [3.11, -2.15, 0.54], "O197": [-2.78, 2.48, 0.89], "Si105": [1.88, 1.84, -3.11]}}, "change of HSE06's formation energy in a cell of twice the area, eV": 0.03}], "to_add_to_HSE06's_formation_energies_eV": {"with O from amorphous SiO₂ that is in equilibrium with the element Si": -4.29}, "agreement_of_the_functionals": {"formation_energies_of_one_sign": "3 of 3"}, "run_times": ["r²SCAN relaxation in our DFT code (212 atoms): 49 s on 16 vCPUs (AMD EPYC).", "search of the defect's forms with the learned potential PET-MAD, 2 runs (211 atoms): 246 to 310 s each on 16 vCPUs (AMD EPYC).", "r²SCAN single point with a search for lower states in our DFT code (212 atoms): 142 s on 16 vCPUs (AMD EPYC).", "r²SCAN rough single points on the proposed forms in our DFT code, 2 runs (211 atoms): 73 to 112 s each on 16 vCPUs (AMD EPYC 9755).", "r²SCAN relaxation in our DFT code, 12 runs (211 to 212 atoms): 12 to 32 s each on one H100.", "relaxations with a learned potential, and not DFT, 6 runs (211 atoms): 5 to 10 s each on one shared H100.", "r²SCAN single point with a search for lower states in our DFT code, 3 runs (211 atoms): 11 to 15 s each on one H100.", "HSE06 relaxation in our DFT code (212 atoms): 384 s on 16 vCPUs (AMD EPYC).", "HSE06 single point with a search for lower states in our DFT code, 4 runs (211 to 212 atoms): 33 to 46 s each on one H100.", "HSE06 relaxation in our DFT code, 6 runs (211 to 423 atoms): 15 to 101 s each on one H100.", "HISS single point with a search for lower states in our DFT code, 3 runs (211 atoms): 48 s each on one H100.", "HISS single point with a search for lower states in our DFT code (212 atoms): 56 s on one H200.", "TASK single point with a search for lower states in our DFT code, 3 runs (211 atoms): 11 to 15 s each on one H100.", "TASK single point with a search for lower states in our DFT code (212 atoms): 108 s on 16 vCPUs (AMD EPYC).", "HSE06 relaxation in our DFT code (424 atoms): 531 s on 60 vCPUs (AMD EPYC)."]}